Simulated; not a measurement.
{"material": "amorphous SiO₂/largely crystalline HfO₂ with an oxide layer of 50% Nb and 50% Sc", "family": "dipole layers between amorphous silica and largely crystalline hafnia", "design": {"dopant": "Sc", "codopant": "Nb", "share": 50}, "added_cations_1e14_per_cm2": {"Nb": 3.63, "Sc": 3.63}, "method": "Learned potentials made this structure. NEP89 quenched the two films, and PET-MAD relaxed them, and then, with every mass set to 25 u, melted the middle of the stack at 5000 K, held it at 3200 K for 4.5 ps, cooled it to 1400 K in 9 ps and then to 100 K, and relaxed it. r²SCAN in our DFT code at 500 eV (PAW, Γ point, dipole correction) then relaxed it for up to 12 steps, towards 0.12 eV/Å. Atoms tagged 0 stayed where the potentials put them, and those tagged 2 moved as one body. The undoped stacks' and crystalline oxides' values were calculated beforehand in our DFT code, with the same PAW files. A threshold shift is the vacuum step of a blank, which is the same stack with a layer of HfO₂, less this stack's.", "check_against_measurements": {"summary": "This method missed its check against measured shifts twice. At first, against the stack with no layer, only three of La, Al, Y, Mg and Sc had the right sign, where four were asked. The blank was brought in after that, and Ti, Ta, Sr and three lanthanides were tried, the last with Y standing in for them in the melt. Differences between layers were then 0.32 V off (root mean square), where 0.25 was allowed and predicting no change gives 0.44. Against the blank, ten of the 11 shifts were too negative, and two of the three measured as positive weren't reproduced. The most negative shift was about twice the largest reported for it, and for the four new elements with negative measured shifts, differences were no better than predicting none. So the check supports a large change's direction, and not its size. Most measured doses are unknown, and two values are inferred from abstracts. The other elements, and the gap, thickness and energy, are unchecked.", "properties": {"threshold shift": {"bar": "missed, with differences between layers 0.32 V off, where 0.25 was allowed and predicting no change gives 0.44, and two of three measured positive shifts not reproduced", "least_change_taken_as_resolved": "0.75 V"}}}, "limits": "There is no silicon channel, gate metal or fixed charge, and the layer was put at the interface by hand. The potentials have no explicit long-range electrostatics. PET-MAD's energies favour large dipoles more than r²SCAN's do, so it probably exaggerates differences between layers. The slab's free faces can set its gap. The melt's height is fixed by an assumed volume for each oxide, which the added thickness mostly repeats.", "zero_of_the_shifts": "The blank only adds HfO₂ to HfO₂, which should shift nothing, yet its vacuum step lies 0.26 ± 0.05 V from that of the stack with no layer, for an unknown cause. So the zero of these shifts is unsure by about that much, and those from the blank were mostly more negative than the measured ones. This layer's mean shift is negative from the blank and positive from the stack with no layer, so the calculation doesn't show which way it moves a threshold.", "cells": 128, "threshold_shift_V": {"mean": -0.1, "standard_error": 0.065}, "added_thickness_angstrom": {"mean": 2.746, "standard_error": 0.025}, "slab_gap_r2SCAN_plus_HSE06_opening_eV": {"mean": 4.394, "standard_error": 0.034}, "energy_per_cation_from_crystalline_oxide_eV": {"mean": 0.132, "standard_error": 0.033}, "single_cells_shifts_V": [-0.08, -1.1, 1.47, 0.28, 0.01, 0.25, -0.78, -0.15, 0.42, 0.4, -0.69, -0.3, -0.71, -0.51, -0.7, 0.44, -1.27, -0.24, 0.79, 2.42, -2.12, 0.21, -0.37, 0.64, -1.3, 0.55, -0.39, -0.66, 1.06, 0.11, 0.24, -0.85, -0.04, 0.44, 0.86, -0.23, 0.39, 0.19, 0.64, -0.8, -0.45, 0.1, -1.73, 1.01, -0.71, 0.14, -0.4, -0.59, -0.22, -1.12, 0.55, -0.48, 0.56, 0.57, 1.28, 0.46, -0.84, -1.28, -0.57, 0.48, 0.82, 0.07, -0.33, 0.73, -0.39, 0.44, 0.99, -0.32, -1.08, -0.09, -0.15, 0.98, 0.7, -0.4, -0.41, -0.11, -0.11, -0.71, -1.62, -1.28, -1.96, -0.41, -0.52, -1.23, -1.34, -0.26, -1.11, 0.97, -0.39, 0.68, 0.62, -0.95, -0.78, 1.02, 0.54, -0.36, -0.29, 0.09, 0.18, -0.53, -0.62, -0.69, 0.05, -0.25, 0.61, 0.53, 0.05, 0.24, 0.29, 0.41, 0.22, -0.36, -0.83, 0.28, -0.18, 0.54, -0.12, 0.09, 0.78, 0.47, -0.83, -0.72, 1.15, -0.35, -0.28, -0.09, -0.34, 0.1], "report": "Means over 128 cells, each ± its standard error. Learned potentials melted, quenched and relaxed them, and r²SCAN relaxed their middles further.\nThreshold shift from the blank: −0.10 ± 0.07 V. Single cells scatter by 0.74 V, with quartiles of −0.58, −0.12 and +0.44 V.\nThat is a dipole of −0.04 ± 0.02 D for each added cation, counted positive where the hafnia's side is positive.\nFrom the stack with no layer, the shift would be +0.16 ± 0.07 V. The check against measurements didn't settle which zero is better.\nFormal ionic charges on the same atoms, with no electronic screening, would give −0.10 ± 0.34 V from the blank.\nIn 4 of the cells, HSE06 at fixed atoms moves the shift by +0.01 ± 0.03 V. That isn't included.\nNo measured shift was compared for Nb.\nMeasured with Sc alone, in other stacks: −0.05 V for a whole film of its oxide, with fixed charge taken out (Adachi et al., ECS Transactions 11(4), 157, 2007).\nNb: effective coordination number 4.6, with Nb–O bonds of 1.92 Å. Of its oxygens, 24% also bind Si and 55% Hf. Its depths have a standard deviation of 1.8 Å.\nSc: effective coordination number 4.8, with Sc–O bonds of 2.06 Å. Of its oxygens, 35% also bind Si and 52% Hf. Its depths have a standard deviation of 2.0 Å.\nAgainst the stack with no layer, Si–O–Si bridges change by −1.5 ± 0.2 a cell, and oxygens on just one Si by +3.1 ± 0.4. Against the blank, whose HfO₂ itself opens about two bridges, they change by +0.6 ± 0.2 and −1.0 ± 0.4.\nThickness added to the stack with no layer: +2.75 ± 0.02 Å. The melt was held 2.69 Å taller, by an assumed 37.0 Å³ for each added cation with its oxygen, so this thickness mostly repeats an input.\nGap of the whole slab: 4.39 ± 0.03 eV, against 5.09 in the blank. It is r²SCAN's mean of 3.30 eV, plus the 1.10 eV that HSE06 adds in 4 of the cells.\nIn r²SCAN the highest filled state lies 95% on O, with 38% in the two unmelted outer layers. In r²SCAN the lowest empty state lies 60% on Nb, 32% on O, with 1% in the two unmelted outer layers. A state's shares are as our DFT code divides it among the atoms, and another division would give other shares.\nEnergy to take in a cation from Nb₂O₅ (space group 15, relaxed in r²SCAN in VASP) and Sc₂O₃ (space group 206, relaxed in r²SCAN in VASP): +0.13 ± 0.03 eV. It includes what the fast quench leaves in the glass.\nr²SCAN's root mean square force on the melted atoms was 0.16 eV/Å before it relaxed them. The largest force left in a cell has a median of 0.10 eV/Å, and is at most 1.23.", "run_times": ["melt and quench of 2 cells with the learned potential PET-MAD, 64 runs (168 atoms): 2,104 to 5,550 s each on 4 vCPUs (AMD EPYC, Intel Xeon).", "r²SCAN relaxation in our DFT code, 128 runs (168 atoms): 101 to 1,248 s each on 16 vCPUs (AMD EPYC, Intel Xeon).", "HSE06 single point in our DFT code, 4 runs (168 atoms): 422 to 907 s each on 16 vCPUs (AMD EPYC, Intel Xeon)."]}